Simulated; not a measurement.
{"material": "amorphous SiO₂/largely crystalline HfO₂ with an oxide layer of Ra, at 3.6×10¹⁴ cations/cm²", "family": "thinner and thicker dipole layers between amorphous silica and largely crystalline hafnia", "design": {"dopant": "Ra", "codopant": null, "share": 50, "cations": 4}, "added_cations_1e14_per_cm2": {"Ra": 3.63}, "method": "Learned potentials made this structure. NEP89 quenched the two films, and PET-MAD relaxed them, and then, with every mass set to 25 u, melted the middle of the stack at 5000 K, held it at 3200 K for 4.5 ps, cooled it to 1400 K in 9 ps and then to 100 K, and relaxed it. r²SCAN at 500 eV (PAW, Γ point, dipole correction) then relaxed it for up to 12 steps, towards 0.12 eV/Å. Atoms tagged 0 stayed where the potentials put them, and those tagged 2 moved as one body. The undoped stacks' and crystalline oxides' values were calculated beforehand in the DFT code, with the same PAW files. A threshold shift is the vacuum step of a blank, which is the same stack with a layer of HfO₂, less this stack's. The blank's layer has as many cations as this one. What HSE06 adds to the blank is taken from a blank with eight. No cell was tested for whether bonds still join the silica to the hafnia.", "check_against_measurements": "At this dose the method failed its check. With La, Al and Y, mean shifts from the blank were 0.165 V off, where predicting no shift gives 0.166, though the three came out in the measured order. From the stack with no layer, which wasn't the check's zero, they were 0.05 V off. The measured values were interpolated or scaled from other doses, and the other elements and quantities are unchecked at this one. No measured shift was compared for Ra.", "limits": "There is no silicon channel, gate metal or fixed charge, and the layer was put at the interface by hand. The potentials have no explicit long-range electrostatics. PET-MAD's energies favour large dipoles more than r²SCAN's do, so it probably exaggerates differences between layers. The slab's free faces can set its gap. The melt's height is fixed by an assumed volume for each oxide, which the added thickness mostly repeats.", "note": "This is one small glass. Its step scatters from glass to glass by 0.6 to 1.2 V, depending on the layer, so only the mean of many is a prediction. A state's shares are as the DFT code divides it among the atoms, and another division would give other shares.", "zero_of_the_shifts": "The blank only adds HfO₂ to HfO₂, which should shift nothing, yet its vacuum step lies 0.21 ± 0.05 V from that of the stack with no layer, for an unknown cause. So the zero of these shifts is unsure by about that much, and those from the blank were mostly more negative than the measured ones.", "threshold_shift_of_all_cells_V": {"mean": -0.875, "standard_error": 0.082, "cells": 128, "mean_from_the_stack_with_no_layer": -0.662}, "r2SCAN": {"vacuum_step_hafnia_less_silica_eV": -0.416, "slab_gap_eV": 3.883, "highest_filled_state_shares": {"O": 0.95, "Si": 0.0, "Hf": 0.05, "Ra": 0.0}, "lowest_empty_state_shares": {"O": 0.53, "Si": 0.04, "Hf": 0.13, "Ra": 0.31}, "threshold_shift_V": -0.773, "largest_force_left_eV_per_angstrom": 1.36, "dopants": {"Ra": {"effective_coordination_number": 5.82, "oxygen_bond_angstrom": 2.838, "share_of_its_oxygens_on_Si": 0.7, "share_of_its_oxygens_on_Hf": 0.48}}, "Si_O_Si_bridges": 42, "oxygens_on_one_Si": 12, "O_O_bonds": 0}, "structure_from_the_learned_potentials": {"cell_angstrom": [10.5, 10.5, 28.0], "elements": "O O Si O O O O O O O Si O O O Si Si O O Si Si O O Si Si O O Si O Si Si O Si Si Si Si Si O Si Si O Si O Si O O O O O Si O O O O O O Si O O O O O O O Si O O Si O O O O O O Hf Hf Hf O O O Hf O O O O O Hf O O O Hf Hf Hf O O O Hf O O O O O Hf O O O O O O O Hf O O O O Hf O Hf O O Hf Hf O O O Hf O O O O O Hf O Hf Hf Hf Hf O Hf O O O Hf O Hf Ra O Ra O O Ra O Ra", "tags": "10100010110100101111011010000011100011111111101011110000100000100001011122112221211122111112122221211212212122121111121221112222222111121112222111111111", "positions_angstrom": [[8.762, 8.739, 9.958], [10.096, 2.97, 5.945], [1.441, 10.258, 11.224], [10.276, 7.886, 8.068], [8.275, 9.634, 7.425], [0.673, 5.413, 7.187], [8.17, 4.856, 10.266], [6.567, 9.819, 5.28], [1.043, 6.385, 9.662], [8.863, 0.175, 11.658], [7.968, 6.648, 6.294], [2.488, 9.052, 17.251], [10.433, 0.871, 7.49], [6.603, 4.826, 8.286], [9.289, 9.052, 11.478], [10.237, 1.318, 5.935], [4.957, 5.684, 17.332], [3.021, 10.427, 11.644], [6.5, 2.628, 11.108], [2.099, 5.504, 10.509], [8.426, 7.992, 5.438], [3.225, 2.456, 10.947], [8.408, 7.332, 18.231], [3.906, 7.888, 7.844], [3.448, 6.381, 10.884], [9.047, 0.356, 5.311], [1.273, 0.52, 8.321], [5.052, 3.951, 6.464], [8.095, 9.594, 5.812], [8.754, 8.41, 8.377], [8.601, 8.127, 12.564], [4.691, 7.459, 10.689], [3.02, 2.829, 9.387], [2.573, 0.771, 5.781], [4.541, 2.48, 6.915], [5.128, 10.182, 5.945], [0.463, 9.047, 11.751], [9.715, 1.531, 11.954], [8.302, 1.971, 14.771], [7.493, 2.384, 9.779], [6.568, 5.12, 9.868], [4.987, 8.14, 12.083], [3.938, 1.314, 11.827], [2.64, 4.389, 9.432], [1.521, 5.005, 11.918], [2.347, 10.496, 7.216], [5.637, 3.994, 10.634], [4.578, 6.407, 7.695], [8.779, 3.397, 9.715], [9.742, 2.793, 10.904], [6.032, 6.56, 10.301], [7.298, 3.118, 12.38], [7.896, 7.128, 7.863], [5.435, 1.147, 6.627], [3.135, 2.264, 6.119], [9.962, 4.317, 6.907], [9.437, 2.024, 13.467], [4.354, 2.448, 8.522], [2.32, 7.533, 7.605], [6.473, 6.124, 5.937], [8.878, 5.3, 6.184], [1.109, 0.936, 5.1], [4.238, 8.352, 9.384], [0.96, 6.769, 8.081], [9.624, 3.639, 8.354], [4.681, 8.892, 6.83], [5.628, 5.337, 7.088], [1.769, 1.976, 8.855], [3.78, 10.468, 5.021], [5.506, 1.302, 11.309], [3.948, 1.871, 13.328], [1.204, 10.098, 9.627], [5.86, 5.598, 20.968], [7.114, 2.096, 22.55], [6.296, 2.098, 18.857], [3.574, 3.915, 17.531], [8.583, 5.6, 21.155], [5.86, 2.097, 20.968], [5.822, 0.347, 22.924], [3.631, 0.249, 17.645], [5.821, 7.353, 22.924], [6.727, 1.567, 14.513], [5.025, 2.026, 17.274], [2.484, 5.64, 17.204], [0.568, 3.849, 22.916], [9.699, 7.349, 21.443], [8.847, 0.588, 15.454], [7.969, 8.756, 17.523], [3.99, 3.693, 15.475], [4.877, 1.939, 15.199], [8.868, 0.346, 17.591], [7.117, 9.095, 22.55], [10.219, 2.066, 17.314], [3.335, 2.099, 21.164], [5.863, 9.094, 20.966], [9.697, 3.848, 21.442], [0.568, 0.348, 22.917], [7.242, 7.343, 19.402], [8.584, 9.098, 21.156], [4.784, 3.835, 19.234], [7.314, 0.283, 19.016], [4.447, 7.351, 21.454], [9.862, 7.348, 18.992], [8.264, 7.347, 22.973], [3.009, 3.849, 22.976], [1.93, 7.326, 19.014], [5.821, 3.851, 22.925], [2.065, 3.86, 18.983], [8.262, 3.849, 22.968], [1.86, 9.097, 22.549], [10.006, 3.839, 19.278], [0.567, 7.348, 22.917], [5.006, 8.983, 17.346], [2.081, 0.311, 19.065], [6.185, 5.555, 18.888], [2.478, 2.028, 17.275], [0.996, 2.095, 18.855], [0.611, 5.593, 20.96], [10.373, 5.112, 17.035], [1.861, 5.596, 22.548], [7.116, 5.599, 22.549], [8.573, 3.473, 15.332], [4.812, 0.326, 19.302], [7.697, 2.055, 17.356], [9.698, 0.349, 21.444], [3.332, 9.101, 21.164], [3.008, 0.349, 22.979], [3.333, 5.6, 21.162], [0.607, 2.096, 20.962], [8.264, 0.347, 22.971], [4.449, 0.349, 21.455], [10.015, 0.34, 19.322], [8.89, 3.832, 17.482], [0.942, 9.159, 18.76], [6.204, 9.109, 18.921], [4.449, 3.851, 21.452], [4.709, 7.339, 19.365], [3.551, 7.328, 17.746], [7.32, 3.889, 18.943], [0.61, 9.094, 20.962], [8.581, 2.098, 21.155], [1.862, 2.098, 22.548], [3.007, 7.349, 22.977], [0.899, 5.509, 18.666], [9.374, 5.008, 13.053], [0.787, 1.077, 11.931], [3.927, 4.854, 13.182], [3.914, 0.302, 15.557], [10.473, 9.651, 17.091], [1.094, 0.523, 15.171], [7.938, 5.925, 17.545], [6.552, 9.256, 13.817]]}, "structure_after_r2SCAN": {"cell_angstrom": [10.5, 10.5, 28.0], "elements": "O O Si O O O O O O O Si O O O Si Si O O Si Si O O Si Si O O Si O Si Si O Si Si Si Si Si O Si Si O Si O Si O O O O O Si O O O O O O Si O O O O O O O Si O O Si O O O O O O Hf Hf Hf O O O Hf O O O O O Hf O O O Hf Hf Hf O O O Hf O O O O O Hf O O O O O O O Hf O O O O Hf O Hf O O Hf Hf O O O Hf O O O O O Hf O Hf Hf Hf Hf O Hf O O O Hf O Hf Ra O Ra O O Ra O Ra", "tags": "10100010110100101111011010000011100011111111101011110000100000100001011122112221211122111112122221211212212122121111121221112222222111121112222111111111", "positions_angstrom": [[8.775, 8.669, 9.953], [10.096, 2.97, 5.945], [1.567, 10.055, 11.076], [10.276, 7.886, 8.068], [8.275, 9.634, 7.425], [0.673, 5.413, 7.187], [8.146, 4.733, 10.333], [6.567, 9.819, 5.28], [1.075, 6.35, 9.644], [9.104, 0.045, 11.58], [7.968, 6.648, 6.294], [3.707, 8.643, 16.87], [10.433, 0.871, 7.49], [6.603, 4.826, 8.286], [9.437, 8.906, 11.448], [10.237, 1.318, 5.935], [6.152, 5.292, 16.981], [3.148, 10.203, 11.461], [6.397, 2.505, 11.082], [2.122, 5.498, 10.537], [8.426, 7.992, 5.438], [3.283, 2.329, 10.969], [9.613, 6.916, 17.878], [3.906, 7.888, 7.844], [3.448, 6.378, 10.95], [9.047, 0.356, 5.311], [1.273, 0.52, 8.321], [5.052, 3.951, 6.464], [8.095, 9.594, 5.812], [8.754, 8.41, 8.377], [8.849, 7.912, 12.522], [4.713, 7.428, 10.732], [3.041, 2.795, 9.435], [2.573, 0.771, 5.781], [4.541, 2.48, 6.915], [5.128, 10.182, 5.945], [0.632, 8.857, 11.639], [9.975, 1.382, 11.804], [9.178, 1.619, 14.769], [7.526, 2.305, 9.857], [6.564, 5.062, 9.879], [5.096, 8.131, 12.098], [4.038, 1.084, 11.691], [2.695, 4.356, 9.491], [1.513, 4.919, 11.892], [2.347, 10.496, 7.216], [5.609, 3.909, 10.545], [4.578, 6.407, 7.695], [8.799, 3.326, 9.718], [9.818, 2.67, 10.801], [6.03, 6.493, 10.314], [6.738, 2.91, 12.635], [7.896, 7.128, 7.863], [5.435, 1.147, 6.627], [3.135, 2.264, 6.119], [9.962, 4.317, 6.907], [9.736, 2.042, 13.216], [4.354, 2.448, 8.522], [2.32, 7.533, 7.605], [6.473, 6.124, 5.937], [8.878, 5.3, 6.184], [1.109, 0.936, 5.1], [4.258, 8.307, 9.393], [0.96, 6.769, 8.081], [9.624, 3.639, 8.354], [4.681, 8.892, 6.83], [5.628, 5.337, 7.088], [1.777, 1.946, 8.896], [3.78, 10.468, 5.021], [5.516, 1.103, 11.009], [4.169, 1.524, 13.229], [1.23, 9.968, 9.501], [7.101, 5.17, 20.572], [8.356, 1.668, 22.154], [7.438, 1.657, 18.409], [4.784, 3.514, 17.14], [9.824, 5.173, 20.759], [7.102, 1.669, 20.572], [7.064, -0.08, 22.528], [4.8, -0.101, 17.208], [7.062, 6.925, 22.528], [7.698, 0.993, 14.487], [6.139, 1.7, 16.799], [3.662, 5.265, 16.831], [1.809, 3.421, 22.52], [10.94, 6.921, 21.047], [10.085, 0.302, 15.136], [9.16, 8.326, 17.164], [5.096, 3.446, 15.115], [5.844, 1.69, 14.643], [10.076, -0.109, 17.224], [8.358, 8.667, 22.154], [11.367, 1.683, 16.975], [4.576, 1.672, 20.768], [7.104, 8.666, 20.57], [10.938, 3.421, 21.046], [1.81, -0.08, 22.521], [8.463, 6.925, 19.056], [9.826, 8.67, 20.76], [6.008, 3.414, 18.848], [8.515, -0.146, 18.648], [5.688, 6.924, 21.058], [11.07, 6.92, 18.628], [9.505, 6.919, 22.577], [4.25, 3.421, 22.58], [3.153, 6.924, 18.673], [7.062, 3.423, 22.529], [3.289, 3.452, 18.59], [9.503, 3.421, 22.572], [3.101, 8.67, 22.153], [11.249, 3.424, 18.94], [1.808, 6.921, 22.521], [6.234, 8.544, 16.88], [3.298, -0.084, 18.66], [7.411, 5.13, 18.504], [3.617, 1.63, 16.855], [2.196, 1.7, 18.456], [1.852, 5.165, 20.564], [11.555, 4.689, 16.699], [3.102, 5.169, 22.152], [8.357, 5.171, 22.153], [9.362, 3.203, 15.223], [6.019, -0.088, 18.852], [8.834, 1.561, 16.931], [10.939, -0.078, 21.048], [4.574, 8.673, 20.768], [4.25, -0.078, 22.583], [4.574, 5.172, 20.766], [1.849, 1.669, 20.566], [9.505, -0.08, 22.575], [5.69, -0.078, 21.059], [11.242, -0.088, 18.934], [10.082, 3.412, 17.156], [2.167, 8.754, 18.367], [7.408, 8.682, 18.514], [5.69, 3.423, 21.056], [5.946, 6.957, 18.973], [4.737, 6.917, 17.396], [8.517, 3.433, 18.55], [1.851, 8.666, 20.566], [9.822, 1.67, 20.759], [3.103, 1.67, 22.152], [4.248, 6.921, 22.581], [2.109, 5.098, 18.298], [9.541, 4.859, 13.034], [1.027, 0.93, 11.752], [4.06, 4.504, 13.014], [5.036, -0.048, 15.146], [11.653, 9.178, 16.721], [2.207, 0.07, 14.73], [9.125, 5.528, 17.174], [6.881, 8.686, 14.087]]}, "run_times": ["melt and quench of 2 cells with the learned potential PET-MAD, 64 runs (152 atoms): 1,861 to 4,522 s each on 4 vCPUs (AMD EPYC, Intel Xeon).", "r²SCAN relaxation, 128 runs (152 atoms): 225 to 1,373 s each on 16 vCPUs (AMD EPYC, Intel Xeon).", "HSE06 single point, 4 runs (152 atoms): 377 to 443 s each on 16 vCPUs (AMD EPYC)."]}